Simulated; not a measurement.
{"film": "amorphous In–Ga–Zn oxide (In:Ga:Zn = 4:1:1)", "defect": "an oxygen vacancy", "method": "Plane-wave PAW DFT in VASP 6.6.1, with the potentials In_d, Ga_d_GW, Zn, O and H, at 450 eV, in a periodic amorphous cell of about 72 metal atoms, made self-consistent at the one k-point (¼, ¼, ¼). Each run begins with a rough one in PBEsol, which in a charged cell gives a BRMIX warning, as it starts from neutral atoms. Every run is a single point at a structure that r²SCAN relaxed in our DFT code, in a cell that a learned potential had quenched. A defect's structure is a minimum from a search about one site. It needn't be the lowest there, nor its charge the stable one. The cell has one defect for about 100 O, and a uniform background cancels any charge. Its O are matched to the perfect film's by the least movement, which also names any vacant site, and a distance from the defect is from the nearest of that site and its H. r²SCAN and LAK are meta-GGAs, and HSE06 is a screened hybrid. A shift is a core electron's binding energy, as XPS sees it, less its element's mean in the perfect cell. An initial-state shift has no hole, and is that of the depth of r²SCAN's 1s level, for the metals too. A shift with the hole comes from the cost in total energy of taking an electron from one atom's O 1s, In 3d, Ga 2p or Zn 2p shell and out of the cell, while the valence electrons relax, without spin, and the atoms and the other core electrons are held. That cost less the 1s level's depth is set against its mean over eight O, or two atoms of that metal, drawn at random from the perfect cell, and the difference is added to the initial-state shift. A defect's cell is aligned with the perfect one on the levels of the half of the atoms that lie furthest from the defect. The atoms described are any hydroxyl's O, the nearest metal to any H on metal and, where electrons are trapped, the nearby metal or pair of metals whose spheres gain most s electrons in r²SCAN. Beside an H, those must also match the metals that hold the electrons in our DFT code. If that leaves no O or no metal, the most changed one is added, which is that within 4 Å whose 1s level the defect moves most, up or down. In, Ga and Zn count as bonded to O within 2.65, 2.35 and 2.5 Å, and to H within 2.45, 2.2 and 2.25, and H to O within 1.3.", "film's_making": "The film is modelled by 7 cubic, periodic and stoichiometric cells of 174 atoms, with no surface and no hydrogen of their own. A learned potential cooled each from a melt, at 10 K/ps from 1,900 to 700 K, at no pressure. 1 more of this film's cells was dropped for beginning to crystallise. r²SCAN relaxed the cells to zero pressure, though a cube keeps a shear stress of about 1 GPa, and aged them: it put a vacancy (neutral, and +2) or a proton at each O, or a hydride beside each metal atom, relaxed, undid that and relaxed again, and kept any form that was over 0.04 eV lower with no O–O or metal–metal bond. A wider search can still find lower ones. A sputtered or ALD film isn't made so, and its structure may differ.", "known_errors": "An initial-state shift can have the wrong sign beside a defect: in our first 450 or so defects, r²SCAN's hole added 0.4 to 1.0 eV at a hydroxyl, and took 0.3 to 1.0 eV from a metal with trapped electrons, 0.2 ± 0.1 from a hydride's metal and 0.1 ± 0.2 from an O beside a vacancy. Beside a charged defect that was alone, with no free carriers, the shifts would be roughly 0.2 eV higher for each positive charge and lower for each negative one, which can be 100% of them, and that isn't added. The few drawn atoms leave the zero of the shifts with a hole unsure by about 0.04 eV, or 8% of a shift of 0.5 eV. In five defects' cells, a cutoff of 600 eV or four k-points moved r²SCAN's shifts by at most 0.01 eV, or 2% of their mean size. Between gases, such shifts were within about 5% of those of PySCF with all electrons, though each metal had only two or three gases. No larger cell was tried, and no second code has repeated a film.", "lab_check": "Against hydroxyls' measured O 1s shifts in eight crystalline hydroxides and oxyhydroxides, r²SCAN's were 14% (0.16 eV) off on average, mostly too small, which passes our bar of 25%. LAK's and HSE06's were 12% off. In amorphous InGaZnO₄, ZnGa₂O₄ and ZnAl₂O₄, seven separations of O 1s from a metal's line, less the same in that metal's own oxide, were 92% (0.23 eV) off in r²SCAN, which misses that bar, though the sources themselves scatter by 0.1 to 0.3 eV. The shifts of metal–metal bonds in GaSe and InSe had the right sign and were 33% too small, but are too few for a test. No shift at a vacancy or a hydride was checked.", "series": "XPS shifts: oxygen vacancies in amorphous In–Ga–Zn oxide (In:Ga:Zn = 4:1:1)", "cell": {"name": "cell 7, site 164, from a later search", "atoms_with_no_defect": "In48 Ga12 Zn12 O102", "side_Å": 13.24, "film's_density_g/cm³": 6.37}, "charge": "0", "metals_about_the_vacant_site_in_the_perfect_film": "In2GaZn", "atoms_within_4_Å_of_the_defect_or_described_below,_by_their_numbers_in_this_cell,_xyz_in_Å": "the vacant site: 0.00 0.00 0.00; Zn 60: 0.07 0.44 1.67; Ga 58: 1.66 -0.93 0.49; O 148: -1.95 0.77 1.02; In 37: -2.15 -1.09 -0.05; O 97: 2.32 0.51 -0.59; In 8: 1.10 2.11 -1.02; O 89: -0.99 -1.93 -1.53; O 160: 0.93 2.13 1.58; O 147: 2.04 -2.20 -0.88; O 92: -0.95 2.82 -1.05; Ga 50: -2.41 2.10 -0.22; O 103: -1.73 -2.45 1.51; O 153: -3.05 0.84 -1.46; O 128: -0.94 0.08 3.39; Zn 69: 0.50 -3.25 -1.34; O 78: 3.23 -1.20 1.46; O 127: 1.53 -0.79 -3.44; In 28: 3.18 -0.62 -2.20; O 144: 1.22 2.03 -3.13; Ga 59: -2.62 0.67 2.86; Ga 49: -1.52 -1.64 -3.25; In 13: -0.79 -2.02 3.36", "about_this_form": ["In r²SCAN this form's highest filled level lies 0.3 to 0.7 eV under the conduction edge. ", "The perfect film here is a lower form of the cell, to which the search for this defect led, though the drawn atoms are the first form's."], "atoms": [{"line": "O 1s of atom 148", "is": "the most changed O within 4 Å", "neighbours_(and_how_many_O_each_metal_has)": "Ga at 1.88 Å (4 O), Ga at 1.96 Å (4 O), Zn at 2.15 Å (3 O), In at 2.16 Å (5 O)", "from_the_defect_Å": 2.33, "in_the_perfect_film": "Ga at 1.86 Å (4 O), Ga at 1.95 Å (4 O), Zn at 2.05 Å (4 O), In at 2.26 Å (6 O)", "moved_from_there_Å": 0.36, "initial-state_shift_in_r²SCAN_eV": 1.1, "of_which_the_change_from_the_perfect_film_eV": 0.58, "shift_with_the_hole_eV": {"r²SCAN": 1.24, "LAK": 1.25, "HSE06": 1.28}}, {"line": "Ga 2p of atom 58", "is": "a metal with a share of the trapped electrons", "neighbours": "O at 1.86, 1.91 and 1.92 Å; nearest metal Zn at 2.41 Å", "from_the_defect_Å": 1.97, "in_the_perfect_film": "O at 1.82, 1.85, 1.88 and 1.90 Å; nearest metal Zn at 3.02 Å", "moved_from_there_Å": 0.16, "s_electrons_gained_in_r²SCAN": 0.09, "initial-state_shift_in_r²SCAN_eV": -0.31, "of_which_the_change_from_the_perfect_film_eV": -0.24, "shift_with_the_hole_eV": {"r²SCAN": -0.88, "LAK": -0.91, "HSE06": -0.94}}, {"line": "Zn 2p of atom 60", "is": "a metal with a share of the trapped electrons", "neighbours": "O at 1.90, 2.03 and 2.15 Å; nearest metal Ga at 2.41 Å", "from_the_defect_Å": 1.73, "in_the_perfect_film": "O at 1.85, 1.95, 2.03 and 2.05 Å; nearest metal Ga at 2.81 Å", "moved_from_there_Å": 0.61, "s_electrons_gained_in_r²SCAN": 0.06, "initial-state_shift_in_r²SCAN_eV": 1.03, "of_which_the_change_from_the_perfect_film_eV": 0.53, "shift_with_the_hole_eV": {"r²SCAN": 0.29, "LAK": 0.27, "HSE06": 0.25}}], "other_atoms_within_4_Å": {"columns": "the atom (and its neighbours), its distance from the defect in Å, its initial-state shift in r²SCAN, and the change in that from the perfect film, in eV", "rows": ["In 37 (5 O, was 6 O) 2.41 0.48 0.42", "O 97 (In2Ga, was In3Ga) 2.44 -0.14 -0.40", "In 8 (5 O, was 6 O) 2.59 0.17 0.04", "O 89 (InGaZn) 2.65 0.28 0.42", "O 160 (In3Zn) 2.81 -0.33 -0.15", "O 147 (InGaZn2) 3.13 -0.16 -0.30", "O 92 (In2Ga) 3.15 0.45 0.33", "Ga 50 (4 O) 3.21 0.27 0.24", "O 103 (In2Ga) 3.36 0.15 0.23", "O 153 (In2GaZn) 3.49 0.63 0.08", "O 128 (In2GaZn) 3.52 0.71 0.07", "Zn 69 (4 O) 3.55 -0.29 0.02", "O 78 (In2Ga) 3.74 -0.42 -0.50", "O 127 (InGaZn) 3.85 -0.34 -0.16", "In 28 (6 O) 3.92 -0.45 -0.30", "O 144 (InGaZn) 3.92 -0.20 -0.05", "Ga 59 (4 O) 3.93 0.21 0.15", "Ga 49 (4 O) 3.95 0.02 0.15", "In 13 (5 O, was 6 O) 4.00 0.80 0.29"]}, "initial-state_shifts_in_r²SCAN_of_the_cell's_101_O": {"mean_change_from_the_perfect_film_of_the_12_within_4_Å_eV": 0.01, "greatest_eV": {"here": 1.1, "at_the_same_sites_in_the_perfect_film": 0.87}, "number_over_+0.8_eV": {"here": 3, "at_the_same_sites_in_the_perfect_film": 2}}, "mean_seconds_for_one_hole_on_16_vCPUs,_with_the_last_two_starting_from_r²SCAN's_orbitals": {"the start in PBEsol": 292, "r²SCAN": 444, "LAK": 512, "HSE06": 2928}, "run_times": ["r²SCAN ground state, with core levels and field gradients, in VASP, 2 runs (173 to 174 atoms): 662 to 695 s each on 16 vCPUs (Intel Xeon).", "single points with a core hole in r²SCAN, then LAK, then HSE06, in VASP, 3 runs (173 atoms): 3,376 to 5,078 s each on 16 vCPUs (AMD EPYC, Intel Xeon).", "LAK ground state, with core levels and field gradients, in VASP (173 atoms): 732 s on 16 vCPUs (AMD EPYC).", "HSE06 ground state, with core levels and field gradients, in VASP (173 atoms): 4,867 s on 16 vCPUs (Intel Xeon)."]}